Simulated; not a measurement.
{"property": "binding energies and charge levels of a defect pair", "host": "germanium", "formula": "Ge", "space_group": "Fd-3m", "defect": "B on a site of Ge next to B on a site of Ge", "symbol": "B_Ge–B_Ge", "method": "The defects' values and the gaps are calculated by DFT, and not measured. The main ones are the hybrid HSE06's, with r²SCAN's beside them where those were obtained. The program is the DFT code, a plane-wave PAW code, at 420 eV, with one mean-value k-point in each supercell. In every functional the cell is held at r²SCAN's lattice, and the host's sites and the distances between them are r²SCAN's. At each charge r²SCAN relaxed many starts in the small cell (sites, bonds made or broken, spins and random moves), and the best of those in the main cell. HSE06 then relaxed the best few at the charges that might be stable, with further starts where a carrier might settle on one atom. In the main cell the lowest states' energies add r²SCAN's change from that k-point to a 2×2×2 mesh. Charged cells have Kumagai and Oba's correction (Phys. Rev. B 89, 195205), by our own code, with the static permittivity. Band edges are the perfect crystal's in the same functional, a hybrid's from a coarse mesh plus r²SCAN's change to a fine one, and they aren't shifted to the measured gap. As a check of the size, r²SCAN's lowest structures were relaxed again in the large cell. There is no spin–orbit coupling, dispersion term or vibrational energy. Each run's spin is collinear and fixed. Open shells with no net spin were tried only on dangling bonds in a covalent crystal, or where some moments had turned over by themselves. Holes on separate anions were mostly tried only with parallel spins, so their net spin is undecided.", "known_error": "Against 60 measured levels of pairs, most of them in Si and none a deep one in an oxide, this method's HSE06 missed by 0.09 eV on average and by at most 0.42, so close levels or spins may be in the wrong order, and 14 of the 60 came out metastable or at or beyond a band's edge. Against 18 measured binding energies HSE06 missed by 0.21 eV on average and by at most 0.74, nearly always binding too strongly. Other functionals' values weren't checked against measurements. Levels in wide-gap oxides and nitrides are probably less sure, since they move with the share of exact exchange. The large cell moved about 95% of r²SCAN's levels and bindings by 0.09 eV or less, though it tends to move a layered host's further. Searching 61 defects again, with three times the random moves, found a lower state in HSE06 for 5 of them, by 0.2 to 0.5 eV, and at 7 of 183 stable charges.", "definitions": "The two parts are nearest neighbours of their kinds of site, and an interstitial lies beside its partner or on an atom beside it. A binding energy is the separate parts' energy less the pair's, so it's positive where they attract. At a fixed charge the parts share it in the cheapest way that their counted states allow, which may leave a hole (h⁺) or an electron (e⁻) to the crystal. At a given Fermi level each has its own stable charge, and electrons come and go at that level. A neutral defect is the lowest of its neutral state and its charged ones with their carriers given to the crystal, at the band's edge or self-trapped. Each charge has the lowest sites, shape and spin that were found for it, so a level may join states on unlike sites. Levels are thermodynamic. Stable charges, structures and unlabelled values are HSE06's. A level at or just beyond an edge is of a localised state, and may lie inside the real gap, above all where HSE06's is too narrow. Another functional's values are for the same charges, from its own valence band, and may lie outside its own gap. They're left out where no such state was obtained in it, or its lowest isn't counted. A state isn't counted if a carrier has over 30% of its weight spread on the far half of the atoms, so shallow, hydrogen-like levels are missing, and such a donor or acceptor shows as charged across the gap. Nor is one in which the host breaks down at an extreme charge, by joining its anions with more holes than the parts bring or by further atoms leaving their sites, though most that have a milder charge's shape do count, as do most pairs with v_O at +2. Such states weren't searched in full. A state's energy is its cell's less the perfect cell's, with its electrons exchanged at the valence band's top and no reservoir for its atoms. Its nearest atoms are in Å from its middle. An atom's moment is the spin in its share of the cell, which can be a neighbour's dangling bond's. A small v is a vacancy.", "notes_with_values_in_HSE06_unless_they_name_another_method": [], "band_gap_eV": {"HSE06": 0.75, "r2SCAN": 0.35}, "binding_energies": {"at_fixed_charge": [{"reaction": "B_Ge(-1) + B_Ge(-1) → B_Ge–B_Ge(-2)", "binding_eV": {"HSE06": -0.73, "r2SCAN": -0.68, "r2SCAN_in_the_large_cell": -0.67}}], "by_fermi_level_in_HSE06": [{"fermi_level": "the valence band's top", "reaction": "B_Ge(-1) + B_Ge(-1) → B_Ge–B_Ge(-2)", "binding_eV": {"HSE06": -0.73}}, {"fermi_level": "mid-gap", "reaction": "B_Ge(-1) + B_Ge(-1) → B_Ge–B_Ge(-2)", "binding_eV": {"HSE06": -0.73}}, {"fermi_level": "the conduction band's bottom", "reaction": "B_Ge(-1) + B_Ge(-1) → B_Ge–B_Ge(-2)", "binding_eV": {"HSE06": -0.73}}], "between_neutral_defects_in_HSE06": {"binding_eV": {"HSE06": -0.73}, "with_their_carriers_in_the_crystal": ["B_Ge–B_Ge(-2)", "B_Ge(-1)"]}, "further_apart_in_r2SCAN": {"charge": -2, "about": "Some pairings beyond nearest neighbours, on the nearest pair's kinds of site, each relaxed once at its spin, with no search. A negative energy means that it's bound more strongly.", "pairings": [{"sites_apart_Å": 4.01, "energy_above_the_nearest_pair_eV": {"r2SCAN": -0.34}}, {"sites_apart_Å": 4.71, "energy_above_the_nearest_pair_eV": {"r2SCAN": -0.5}}, {"sites_apart_Å": 5.68, "energy_above_the_nearest_pair_eV": {"r2SCAN": -0.51}}]}}, "stable_charges_in_HSE06": [-2], "charge_transition_levels": [], "parts_alone": {"B_Ge": {"stable_charges_in_HSE06": [-1], "charge_transition_levels": []}}, "states": [{"method": "HSE06, with r²SCAN's change to the finer mesh in its energy", "charge": -2, "stable_for_fermi_levels_eV": [0.0, 0.75], "net_spin_μB": 0, "structure": "One B lies 0.32 Å from a 4-fold site of Ge, with 1 B at 1.82 Å and 3 Ge at 2.19 to 2.20 Å. One B lies 0.32 Å from a 4-fold site of Ge, with 1 B at 1.82 Å and 3 Ge at 2.19 to 2.20 Å. Those two atoms are 1.82 Å apart.", "energy_eV": {"HSE06": 8282.575}, "of_which_Kumagai_Oba_correction_eV": 0.416, "nearest_atoms": ["B 0.52 0.52 0.54", "B -0.52 -0.52 -0.54", "Ge -1.88 0.55 -1.88", "Ge -0.55 1.88 1.88", "Ge 1.88 -0.55 1.88", "Ge 0.55 -1.88 -1.88", "Ge 1.88 1.88 -0.54", "Ge -1.88 -1.88 0.54"]}], "search": {"charges_tried": [-4, -3, -2, -1, 0], "r2SCAN_relaxations_in_the_small_cell": 157, "r2SCAN_relaxations_in_the_main_cell": 5, "HSE06_relaxations": 1}, "host_crystal": {"lattice": "relaxed in r²SCAN", "primitive_cell_Å": ["0.0000 2.8377 -2.8377", "-2.8373 -2.8377 0.0000", "0.0000 2.8377 2.8377"], "atoms_Å": ["Ge -2.1280 0.7094 -2.1283", "Ge -0.7093 2.1283 2.1283"], "static_permittivity_in_r2SCAN_xx_yy_zz": [17.6, 17.6, 17.6], "supercells": {"small": {"atoms": 64, "nearest_image_Å": 11.3}, "main": {"atoms": 216, "nearest_image_Å": 17.0, "matrix": [[3, 6, 3], [3, 0, 3], [3, 0, -3]], "k_point": [0.23, -0.23, -0.25]}, "large": {"atoms": 440, "nearest_image_Å": 23.7}}}, "run_times": ["search of many r²SCAN relaxations, four at a time, in the small cell, 7 runs (64 atoms): 526 to 1,908 s each on 16 vCPUs (AMD EPYC).", "r²SCAN relaxation, in the main cell: 79 s on 32 vCPUs (AMD EPYC).", "r²SCAN relaxation, in the main cell, 8 runs: 6 to 9 s each on one H100.", "HSE06 band edges, in the primitive cell (2 atoms): 10 s on 32 vCPUs (AMD EPYC).", "r²SCAN band edges, in the primitive cell, 2 runs (2 atoms): 6 to 20 s each on 32 vCPUs (AMD EPYC).", "HSE06 relaxation, in the main cell, 2 runs: 16 to 18 s each on one H100.", "r²SCAN single point, in the main cell on 2×2×2 k-points: 239 s on 32 vCPUs (AMD EPYC).", "r²SCAN single point, in the main cell on 2×2×2 k-points, 5 runs: 10 to 11 s each on one H100.", "r²SCAN single point, in the main cell: 5 s on one H100.", "r²SCAN relaxation, in the large cell, 2 runs: 14 to 16 s each on one H100."]}